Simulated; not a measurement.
{"formula": "HfTiCr4", "space_group": "F-43m", "property": "relaxed structure and formation energy", "method": {"name": "r²SCAN", "program": "dft", "known_error": "On alloys and other crystals with few anions or none in our tests, it missed measured formation enthalpies by 0.05 eV per atom and volumes by 1.5% on average. Its competing phases and elements may have used any of our builds. Put on one zero, their energies agreed within 0.13 meV per atom in nine of ten, but about one magnetic run in fifty ended in another state."}, "notes": ["A learned potential took the relaxation's first steps, and DFT finished it. No distortion of lower symmetry was looked for, except any that an order of spins or orbitals brings, so the crystal may be unstable against one.", "The values with spin–orbit coupling rest on a further run, with no atom moved. All the others leave it out.", "The hull is built from a list of measured and predicted phases of these elements, in the same method. Most of those were relaxed by a learned potential and then loosely by DFT, which in a few left the potential's cell as it was.", "In our tests the cohesive energies of 22 transition metals missed by 0.4 eV per atom on average, and a compound carries its elements' errors in proportion.", "The states at the Fermi level are averaged over about 0.1 eV.", "Our list of phases has no other structure of this formula, so none was compared.", "r²SCAN puts the magnetic metals Cr, Fe and Co too low in energy beside many of their compounds, so one that has been made can seem unstable, most of all where that element is among its competing phases. In our tests, the formation energies of CoSb, Co₂P, Zr₂Co, HfCo₂, FeGe, FeSi and Cr₃Si lay about 0.1 to 0.2 eV per atom above measured ones, but those of Pt's alloys with Cr or Fe (CrPt₃, FePt, FePt₃ and Fe₃Pt) lay about as far below."], "values": {"formation_energy_eV_per_atom": 0.096, "energy_above_hull_meV_per_atom": 100, "cohesive_energy_eV_per_atom": 4.07, "band_gap_eV": 0.0, "states_at_fermi_level_per_eV_per_atom": 0.49, "unenhanced_sommerfeld_coefficient_mJ_per_K2_per_mol_of_atoms": 1.16, "density_g_per_cm3": 8.62, "volume_Å3_per_atom": 13.95, "magnetic_order": "none", "formation_energy_with_spin_orbit_eV_per_atom": 0.092, "band_gap_with_spin_orbit_eV": 0.0, "states_at_fermi_level_with_spin_orbit_per_eV_per_atom": 0.5, "dimensions_of_bonding": 3, "is_polar": false, "nearest_neighbours_Å": {"Cr–Cr": 2.45, "Hf–Cr": 2.88, "Ti–Cr": 2.88}, "neighbours": {"Hf": "12 Cr at 2.88 Å and 4 Ti at 3.01 Å", "Ti": "12 Cr at 2.88 Å and 4 Hf at 3.01 Å", "Cr": "6 Cr (3 at 2.45 and 3 at 2.46 Å), 3 Ti at 2.88 Å and 3 Hf at 2.88 Å [icosahedron]"}, "lowest_mixture_of_other_formulas": [{"formula": "Cr", "share_of_atoms": 0.667}, {"formula": "HfTi2", "space_group": "P6/mmm", "share_of_atoms": 0.25, "formation_energy_eV_per_atom": -0.017, "structure_is_from": "OQMD"}, {"formula": "Hf", "share_of_atoms": 0.083}], "energy_above_that_mixture_meV_per_atom": 100}, "structure": {"cell": {"a": 6.943}, "sites": [["Hf", "4a", 0, 0, 0], ["Ti", "4c", 0.25, 0.25, 0.25], ["Cr", "16e", 0.6248, 0.6248, 0.6248]], "relaxed_in": "r²SCAN", "before_relaxation": {"source": "a calculated one from the Alexandria database", "space_group": "F-43m", "cell": {"a": 6.98}, "sites": [["Hf", "4a", 0, 0, 0], ["Ti", "4c", 0.25, 0.25, 0.25], ["Cr", "16e", 0.6248, 0.6248, 0.6248]]}}, "notes_on_the_results": {"notes": ["The formation energy is relative to hcp Hf, ω-Ti (lower in r²SCAN than its usual form) and antiferromagnetic bcc Cr.", "No lower state came from starting with parallel or opposed spins."]}, "run_times": {"relaxation_and_ground_state": ["The learned potential PET-OMat, first guess at the structure, which DFT may not use (6 atoms): 11 s on 4 vCPUs (AMD EPYC).", "r²SCAN single point, 19 runs: from 7 s (6 atoms, 7×7×7 k-mesh, light settings) to 64 s (12 atoms, 216 k-points, spin-polarised, light settings) on 4 vCPUs (AMD EPYC), summing to 9.1 min.", "r²SCAN relaxation (6 atoms, 432 k-points, 4 steps): 8 s on 4 vCPUs (AMD EPYC).", "r²SCAN relaxation, 3 runs (12 atoms): from 14 s (216 k-points, 5 steps) to 62 s (192 k-points, spin-polarised, 10 steps) on 16 vCPUs (AMD EPYC), summing to 2.3 min.", "r²SCAN single point with band energies (6 atoms, 8×8×8 k-mesh, bands at 108 k-points): 11 s on 4 vCPUs (AMD EPYC).", "r²SCAN single point with density of states (6 atoms, 6×6×6 k-mesh, 12×12×12 k-mesh for the density of states): 9 s on 4 vCPUs (AMD EPYC).", "r²SCAN+SOC single point with density of states (6 atoms, 6×6×6 k-mesh, 12×12×12 k-mesh for the density of states): 10 s on 16 vCPUs (AMD EPYC).", "Together these used 78 vCPU-minutes."]}}